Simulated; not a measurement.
{"material": "amorphous SiO₂/largely crystalline HfO₂ with an oxide layer of 50% Mo and 50% Pr", "family": "dipole layers between amorphous silica and largely crystalline hafnia", "design": {"dopant": "Pr", "codopant": "Mo", "share": 50}, "added_cations_1e14_per_cm2": {"Mo": 3.63, "Pr": 3.63}, "method": "Learned potentials made this structure. NEP89 quenched the two films, and PET-MAD relaxed them, and then, with every mass set to 25 u, melted the middle of the stack at 5000 K, held it at 3200 K for 4.5 ps, cooled it to 1400 K in 9 ps and then to 100 K, and relaxed it. r²SCAN in our DFT code at 500 eV (PAW, Γ point, dipole correction) then relaxed it for up to 12 steps, towards 0.12 eV/Å. Atoms tagged 0 stayed where the potentials put them, and those tagged 2 moved as one body. The undoped stacks' and crystalline oxides' values were calculated beforehand in our DFT code, with the same PAW files. A threshold shift is the vacuum step of a blank, which is the same stack with a layer of HfO₂, less this stack's. The learned potential is poor for open 4f shells, so it melted La in place of Pr, and only the DFT relaxation tells the two apart. There Pr is trivalent, with its 4f electrons held in the core, so their levels are left out of the gap.", "check_against_measurements": "This method missed its check: for six elements, differences between mean shifts were 0.32 V off, where 0.25 was allowed and predicting no change gives 0.44. That supports a large change's direction, and not its size. The other quantities are unchecked. No measured shift was compared for Mo. No measured shift was compared for Pr.", "limits": "There is no silicon channel, gate metal or fixed charge, and the layer was put at the interface by hand. The potentials have no explicit long-range electrostatics. PET-MAD's energies favour large dipoles more than r²SCAN's do, so it probably exaggerates differences between layers. The slab's free faces can set its gap. The melt's height is fixed by an assumed volume for each oxide, which the added thickness mostly repeats.", "note": "This is one small glass. Its step scatters from glass to glass by 0.6 to 1.2 V, depending on the layer, so only the mean of many is a prediction. A state's shares are as our DFT code divides it among the atoms, and another division would give other shares.", "caution": "Some of these results are doubtful; see the notes after them.", "zero_of_the_shifts": "The blank only adds HfO₂ to HfO₂, which should shift nothing, yet its vacuum step lies 0.26 ± 0.05 V from that of the stack with no layer, for an unknown cause. So the zero of these shifts is unsure by about that much, and those from the blank were mostly more negative than the measured ones.", "threshold_shift_of_all_cells_V": {"mean": -0.447, "standard_error": 0.077, "cells": 127, "mean_from_the_stack_with_no_layer": -0.185}, "r2SCAN": {"vacuum_step_hafnia_less_silica_eV": -2.483, "slab_gap_eV": 1.919, "highest_filled_state_shares": {"Si": 0.03, "O": 0.95, "Hf": 0.0, "Pr": 0.02, "Mo": 0.0}, "lowest_empty_state_shares": {"Si": 0.01, "O": 0.34, "Hf": 0.02, "Pr": 0.01, "Mo": 0.62}, "threshold_shift_V": 1.521, "largest_force_left_eV_per_angstrom": 0.092, "dopants": {"Mo": {"effective_coordination_number": 4.2, "oxygen_bond_angstrom": 1.796, "share_of_its_oxygens_on_Si": 0.28, "share_of_its_oxygens_on_Hf": 0.28}, "Pr": {"effective_coordination_number": 5.3, "oxygen_bond_angstrom": 2.398, "share_of_its_oxygens_on_Si": 0.43, "share_of_its_oxygens_on_Hf": 0.38}}, "Si_O_Si_bridges": 40, "oxygens_on_one_Si": 17, "O_O_bonds": 0}, "structure_from_the_learned_potentials": {"cell_angstrom": [10.5, 10.5, 30.0], "elements": "Si O Si O O Si Si O Si O O O O Si O Si O O O O Si O Si O O Si Si Si O O O O Si O O Si O O O Si O O O Si O Si O O O O O O O Si Si O O O O O O O Si Si Si O Si O O Si O O Hf Hf Hf Hf Hf O O O Hf Hf O Hf Hf O O O O O O Hf O O O O O O Hf Hf O Hf O O O O O O Hf O O O Hf O Hf O Hf Hf O O O O O Hf O Hf O O O O O Hf Hf O Hf Hf O O O O O O O O Pr Pr O O Mo O O Mo O Pr O O O O Mo Pr O O Mo O O O O O O O", "tags": "11110010100100000000010111100001010100101010001010110011000111111111001122212222211122112112121211111212111212122212112122121212122112212111212211111111111111111111111111", "positions_angstrom": [[7.959, 5.205, 8.759], [5.092, 3.139, 11.785], [4.849, 2.539, 17.755], [3.804, 3.756, 17.246], [0.617, 8.298, 5.724], [5.634, 7.336, 8.405], [5.989, 3.78, 12.989], [6.863, 6.361, 8.854], [4.911, 6.646, 17.714], [8.092, 10.269, 7.8], [0.619, 5.64, 5.86], [4.884, 8.018, 9.668], [3.835, 1.949, 5.234], [0.667, 4.243, 6.69], [4.625, 6.351, 7.579], [8.202, 0.136, 6.206], [4.425, 3.103, 7.475], [7.179, 9.641, 5.394], [0.771, 4.534, 8.288], [8.822, 2.155, 8.435], [4.677, 1.736, 8.314], [8.276, 4.523, 10.213], [8.435, 2.931, 7.068], [2.376, 9.053, 9.782], [9.75, 4.603, 12.673], [2.274, 5.585, 11.223], [3.67, 2.963, 10.964], [1.352, 7.004, 6.32], [7.817, 1.752, 6.083], [5.42, 7.312, 5.232], [9.778, 3.491, 6.368], [10.33, 8.188, 9.862], [3.579, 0.453, 5.877], [8.093, 5.427, 16.339], [2.006, 3.444, 6.257], [3.614, 8.388, 10.637], [9.753, 10.49, 5.726], [1.272, 7.04, 7.954], [4.055, 9.434, 11.798], [5.799, 8.831, 5.799], [2.735, 2.147, 12.006], [2.869, 7.014, 5.772], [3.119, 4.391, 10.47], [7.788, 0.97, 8.849], [6.238, 1.427, 8.638], [0.658, 9.84, 6.222], [8.732, 6.75, 11.536], [2.009, 0.063, 5.667], [9.316, 6.047, 8.423], [0.725, 9.852, 7.831], [8.058, 0.607, 10.377], [9.105, 9.363, 11.884], [3.978, 0.544, 7.455], [3.627, 3.347, 6.08], [9.804, 7.972, 11.431], [0.254, 0.17, 10.25], [5.976, 8.555, 7.392], [4.214, 4.76, 5.481], [7.401, 4.099, 7.591], [1.924, 5.026, 12.69], [7.334, 0.846, 17.208], [3.958, 1.942, 9.747], [8.551, 5.126, 11.73], [0.388, 6.0, 8.856], [9.431, 0.315, 11.222], [3.146, 6.947, 11.257], [0.845, 9.417, 9.391], [2.611, 5.456, 15.407], [4.566, 9.791, 5.316], [4.319, 6.324, 5.976], [9.735, 1.486, 12.253], [0.895, 5.856, 10.383], [6.764, 4.458, 23.236], [9.352, 2.705, 24.334], [4.101, 9.707, 24.327], [2.383, 4.396, 19.391], [9.354, 9.704, 24.332], [8.205, 0.958, 24.76], [5.355, 6.206, 22.751], [2.633, 6.207, 22.947], [1.518, 4.458, 23.238], [5.138, 6.142, 20.69], [3.914, 0.924, 20.918], [10.263, 2.722, 20.578], [9.351, 6.204, 24.334], [5.395, 4.461, 24.711], [9.176, 7.988, 20.915], [3.704, 6.21, 18.771], [0.145, 7.96, 24.7], [1.243, 6.16, 19.144], [6.0, 3.0, 16.441], [1.518, 7.958, 23.23], [1.094, 9.557, 19.177], [8.203, 4.458, 24.762], [5.11, 4.751, 13.98], [0.144, 4.453, 24.708], [8.831, 9.754, 19.113], [1.215, 0.929, 21.028], [2.384, 7.953, 19.502], [5.687, 9.824, 16.921], [3.925, 7.839, 20.85], [6.767, 7.953, 23.232], [1.194, 2.752, 19.113], [2.63, 2.71, 22.95], [6.243, 9.748, 19.03], [3.54, 9.651, 19.188], [6.402, 4.486, 21.022], [0.106, 2.7, 22.752], [2.386, 0.847, 19.366], [7.885, 6.204, 22.94], [6.482, 7.931, 21.03], [5.352, 2.716, 22.751], [6.768, 0.958, 23.232], [2.63, 9.708, 22.939], [10.258, 9.724, 20.667], [5.394, 0.959, 24.699], [7.744, 0.946, 19.359], [4.982, 9.69, 20.65], [8.204, 7.951, 24.76], [3.893, 4.487, 20.736], [7.88, 2.709, 22.946], [2.954, 7.961, 24.757], [9.171, 0.975, 20.904], [4.101, 2.709, 24.337], [1.229, 7.912, 21.122], [1.515, 0.957, 23.233], [4.613, 8.147, 17.273], [2.954, 0.956, 24.758], [9.252, 4.48, 20.599], [0.103, 9.709, 22.747], [5.395, 7.958, 24.703], [7.75, 8.062, 19.361], [5.055, 2.682, 20.725], [2.954, 4.461, 24.768], [4.103, 6.208, 24.336], [10.254, 6.22, 20.593], [5.354, 9.703, 22.744], [3.686, 2.539, 19.124], [9.423, 7.608, 15.155], [8.915, 2.507, 18.934], [0.11, 6.203, 22.753], [4.659, 0.985, 17.373], [0.144, 0.953, 24.706], [7.877, 9.705, 22.95], [0.727, 2.8, 13.112], [4.28, 0.637, 13.157], [6.765, 7.212, 14.498], [1.957, 0.593, 17.202], [2.234, 10.163, 15.718], [3.466, 2.882, 14.799], [6.156, 6.5, 18.848], [7.105, 1.733, 15.561], [6.415, 0.107, 15.024], [0.746, 6.558, 14.138], [0.57, 7.769, 12.4], [8.716, 2.185, 15.257], [1.523, 8.572, 15.741], [6.097, 2.661, 18.916], [3.996, 4.425, 15.436], [7.832, 4.497, 18.577], [7.168, 4.717, 12.495], [1.258, 4.436, 21.08], [7.861, 7.1, 15.776], [3.992, 9.938, 15.378], [6.471, 1.019, 21.022], [6.346, 2.424, 13.84], [8.933, 6.504, 18.944], [5.206, 5.692, 16.482], [1.786, 0.576, 14.27], [7.327, 8.312, 17.117]]}, "structure_after_r2SCAN": {"cell_angstrom": [10.5, 10.5, 30.0], "elements": "Si O Si O O Si Si O Si O O O O Si O Si O O O O Si O Si O O Si Si Si O O O O Si O O Si O O O Si O O O Si O Si O O O O O O O Si Si O O O O O O O Si Si Si O Si O O Si O O Hf Hf Hf Hf Hf O O O Hf Hf O Hf Hf O O O O O O Hf O O O O O O Hf Hf O Hf O O O O O O Hf O O O Hf O Hf O Hf Hf O O O O O Hf O Hf O O O O O Hf Hf O Hf Hf O O O O O O O O Pr Pr O O Mo O O Mo O Pr O O O O Mo Pr O O Mo O O O O O O O", "tags": "11110010100100000000010111100001010100101010001010110011000111111111001122212222211122112112121211111212111212122212112122121212122112212111212211111111111111111111111111", "positions_angstrom": [[7.935, 5.191, 8.769], [5.057, 3.294, 11.576], [4.284, 2.358, 17.56], [3.314, 3.595, 17.031], [0.617, 8.298, 5.724], [5.634, 7.336, 8.405], [5.792, 3.815, 12.911], [6.863, 6.361, 8.854], [4.299, 6.504, 17.544], [8.092, 10.269, 7.8], [0.619, 5.64, 5.86], [4.86, 8.005, 9.655], [3.835, 1.949, 5.234], [0.667, 4.243, 6.69], [4.625, 6.351, 7.579], [8.202, 0.136, 6.206], [4.425, 3.103, 7.475], [7.179, 9.641, 5.394], [0.771, 4.534, 8.288], [8.822, 2.155, 8.435], [4.677, 1.736, 8.314], [8.194, 4.543, 10.262], [8.435, 2.931, 7.068], [2.32, 8.995, 9.767], [9.626, 4.595, 12.745], [2.19, 5.555, 11.167], [3.611, 2.962, 10.879], [1.352, 7.004, 6.32], [7.817, 1.752, 6.083], [5.42, 7.312, 5.232], [9.778, 3.491, 6.368], [10.24, 8.202, 9.827], [3.579, 0.453, 5.877], [7.419, 5.232, 16.222], [2.006, 3.444, 6.257], [3.562, 8.323, 10.598], [9.753, 10.49, 5.726], [1.272, 7.04, 7.954], [3.975, 9.34, 11.778], [5.799, 8.831, 5.799], [2.72, 2.147, 11.963], [2.869, 7.014, 5.772], [2.947, 4.335, 10.376], [7.788, 0.97, 8.849], [6.238, 1.427, 8.638], [0.658, 9.84, 6.222], [8.708, 6.751, 11.63], [2.009, 0.063, 5.667], [9.292, 6.016, 8.425], [0.725, 9.852, 7.831], [8.04, 0.61, 10.372], [9.032, 9.366, 11.876], [3.978, 0.544, 7.455], [3.627, 3.347, 6.08], [9.76, 7.997, 11.405], [0.231, 0.155, 10.271], [5.976, 8.555, 7.392], [4.214, 4.76, 5.481], [7.401, 4.099, 7.591], [1.812, 4.992, 12.626], [6.795, 0.622, 17.062], [3.908, 1.895, 9.718], [8.435, 5.131, 11.781], [0.364, 5.998, 8.832], [9.398, 0.316, 11.228], [3.122, 6.866, 11.186], [0.803, 9.407, 9.385], [2.092, 5.295, 15.259], [4.566, 9.791, 5.316], [4.319, 6.324, 5.976], [9.675, 1.488, 12.257], [0.797, 5.881, 10.378], [6.067, 4.268, 23.04], [8.655, 2.514, 24.138], [3.404, 9.517, 24.131], [1.726, 4.213, 19.185], [8.657, 9.514, 24.136], [7.508, 0.768, 24.564], [4.658, 6.015, 22.555], [1.936, 6.017, 22.751], [0.821, 4.268, 23.042], [4.472, 5.954, 20.498], [3.235, 0.74, 20.719], [9.607, 2.532, 20.368], [8.654, 6.013, 24.138], [4.698, 4.27, 24.515], [8.511, 7.8, 20.741], [3.066, 6.052, 18.555], [-0.552, 7.77, 24.504], [0.6, 5.969, 18.944], [5.568, 2.856, 16.367], [0.821, 7.768, 23.034], [0.449, 9.379, 18.974], [7.506, 4.268, 24.566], [4.739, 4.657, 13.856], [-0.553, 4.263, 24.512], [8.196, 9.568, 18.948], [0.543, 0.745, 20.827], [1.732, 7.774, 19.303], [5.184, 9.658, 16.688], [3.252, 7.643, 20.658], [6.07, 7.762, 23.036], [0.56, 2.567, 18.907], [1.934, 2.52, 22.754], [5.619, 9.564, 18.852], [2.899, 9.464, 18.999], [5.729, 4.309, 20.83], [-0.591, 2.51, 22.556], [1.739, 0.655, 19.158], [7.188, 6.013, 22.744], [5.808, 7.746, 20.847], [4.655, 2.526, 22.555], [6.071, 0.767, 23.036], [1.934, 9.518, 22.743], [9.606, 9.541, 20.468], [4.697, 0.769, 24.503], [7.103, 0.759, 19.189], [4.33, 9.5, 20.444], [7.508, 7.76, 24.564], [3.22, 4.296, 20.524], [7.183, 2.519, 22.75], [2.257, 7.771, 24.561], [8.505, 0.793, 20.738], [3.404, 2.519, 24.141], [0.558, 7.73, 20.917], [0.818, 0.767, 23.037], [4.062, 8.008, 17.108], [2.257, 0.766, 24.562], [8.591, 4.294, 20.406], [-0.594, 9.518, 22.551], [4.698, 7.768, 24.507], [7.114, 7.881, 19.183], [4.373, 2.483, 20.529], [2.257, 4.271, 24.572], [3.406, 6.018, 24.14], [9.592, 6.033, 20.384], [4.657, 9.513, 22.548], [3.059, 2.334, 18.884], [8.915, 7.283, 14.996], [8.28, 2.318, 18.756], [-0.587, 6.013, 22.557], [4.141, 0.814, 17.136], [-0.552, 0.762, 24.51], [7.18, 9.515, 22.754], [0.742, 2.787, 13.044], [4.039, 0.514, 13.147], [6.218, 7.115, 14.364], [1.434, 0.425, 16.991], [1.761, 10.022, 15.498], [3.029, 2.753, 14.627], [5.524, 6.313, 18.681], [6.671, 1.637, 15.452], [5.926, 0.032, 14.836], [0.36, 6.436, 13.958], [0.554, 7.838, 12.344], [8.292, 2.082, 15.315], [0.988, 8.465, 15.493], [5.475, 2.472, 18.777], [3.53, 4.329, 15.235], [7.159, 4.304, 18.414], [7.044, 4.752, 12.585], [0.594, 4.243, 20.877], [7.324, 6.904, 15.624], [3.52, 9.716, 15.194], [5.788, 0.821, 20.847], [6.048, 2.41, 13.748], [8.293, 6.319, 18.763], [4.647, 5.567, 16.312], [1.41, 0.496, 14.069], [6.798, 8.143, 16.95]]}, "notes_on_the_results": {"known_limit": "Where our DFT code holds a lanthanide's 4f shell in the core, it uses pslibrary's PAW files with an added f projector. That projector was set by agreement with VASP, so a repeat in VASP isn't wholly independent. "}, "run_times": ["melt and quench of 2 cells with the learned potential PET-MAD, 64 runs (170 atoms): 4,188 to 8,327 s each on 4 vCPUs (AMD EPYC).", "r²SCAN relaxation in our DFT code, 128 runs (170 atoms): 178 to 1,289 s each on 16 vCPUs (AMD EPYC, Intel Xeon).", "HSE06 single point in our DFT code, 4 runs (170 atoms): 519 to 1,327 s each on 16 vCPUs (AMD EPYC, Intel Xeon)."]}